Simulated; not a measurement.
{"formula": "ZrI3", "space_group": "P6_3/mcm", "property": "surface energy and work function", "of": {"face": "(2 1 -3 0)", "termination": "0.5 I (out of ZrI), with half a plane of I at 0.79 Å, half a plane of I at 1.58 Å, ZrI0.5 (out of ZrI) at 2.38 Å and I at 3.17 Å beneath it as cut"}, "method": {"name": "r²SCAN+rVV10 on a slab", "program": "dft", "known_error": "In our r²SCAN tests, work functions were 0.2 eV too low on average and up to 0.7 (37 faces of 16 crystals), and five elements' mean surface energies within 21% of measurement; compounds' are untested."}, "notes": ["The surface stress is rough: in our test on one face of a metal, it went from 0.8 to 1.9 N/m with the mesh and the thickness.", "Layers, chains or molecules can stay where the learned potential left them, with forces under the limit, so the outer atoms' moves are unsure.", "The cut isn't flat, but goes round some atoms.", "The cut breaks no bond between nearest neighbours.", "The slab is bare and stoichiometric. A learned potential (PET-OMat) chose its cut and starting positions, from which r²SCAN+rVV10 relaxed it. A reconstruction may have been missed, and no other thickness was tried.", "The values leave out spin–orbit coupling."], "values": {"surface_energy_J_per_m2": 0.13, "work_function_eV": 3.95, "tensile_surface_stress_averaged_over_directions_N_per_m": -0.1, "outer_atoms_move_out_from_slab_middle_A": {"I": 0.0}}, "structure": {"cell": {"a": 7.32, "c": 6.521}, "sites": [["Zr", "2b", 0, 0, 0], ["I", "6g", 0.3295, 0, 0.25]], "relaxed_in": "r²SCAN+rVV10", "starting_structure": "a calculated one from the Materials Project", "slab": {"atoms": 40, "thickness_A": 12.0, "surface_cell": {"a": 6.52, "b": 19.37, "gamma": 90.0}}}, "ground_state": {"method": "r²SCAN+rVV10", "program": "dft", "energy_above_hull_meV_per_atom": 0, "magnetic_order": "none"}, "run_times": {"this_property": ["The learned potential PET-OMat, first guess at the structure, which DFT may not use (8 atoms): 9 s on 4 vCPUs (AMD EPYC).", "The learned potential PET-OMat, screening and relaxations of candidate slabs, 3 runs (at most 96 atoms): from 43 s (1 face) to 4.1 min (13 faces) on 16 vCPUs (AMD EPYC), summing to 6.2 min.", "r²SCAN+rVV10 relaxation in a fixed cell, 3 runs (cell with vacuum): from 19 s (16 atoms, 30 k-points, 4 steps) to 1.8 min (40 atoms, 12 k-points, 7 steps) on 16 vCPUs (AMD EPYC), summing to 2.8 min.", "r²SCAN+rVV10 single point, 6 runs: from 18 s (8 atoms, 756 k-points) to 75 s (40 atoms, 27 k-points, cell with vacuum) on 16 vCPUs (AMD EPYC), summing to 3.3 min.", "r²SCAN+rVV10 single point with band energies, 3 runs (cell with vacuum): from 33 s (16 atoms, 72 k-points, bands at 16 k-points) to 98 s (40 atoms, 27 k-points, bands at 10 k-points) on 16 vCPUs (AMD EPYC), summing to 3.2 min.", "Together these used 4.2 vCPU-hours.", "These runs were for 3 cuts of its faces together."]}}